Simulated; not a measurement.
{"step": "Ni(dmap)2* → Ni(dmap)* + dmap*", "abbreviations": {"dmap": "1-dimethylamino-2-propoxide, C5H12NO"}, "face": "NiSi₂(111)", "about": "Part of a network of reactions for the thermal atomic layer deposition of NiSi2 on itself. The slab was cut from the crystal at rev-vdW-DF2's lattice (a = 5.437 Å), and is 10.9 Å thick, with its lowest 50% of atoms held and Si outermost. In rev-vdW-DF2 it had the lowest surface energy of 18 endings of 9 low-index faces that aren't polar, each in its smallest cell, at chemical potentials midway between those of the film's equilibria with its two neighbouring solids. In rev-vdW-DF2's tests of this slab with Cl, CO and an adatom, a finer k-mesh than the energies' moved an energy of adsorption by up to 0.02 eV (2.5%), a wider cell (where the site was the same) by 0.009 eV (1.1%), and more held layers by 0.01 eV (1.2%), where the percentages are of those energies' mean size.", "method": "Plane-wave PAW DFT in our DFT code. rev-vdW-DF2 made the structures and vibrations, from starts that learned potentials proposed, and r²SCAN+rVV10, optB88-vdW and RPBE are single points on those structures. optB88-vdW is close kin to rev-vdW-DF2, so their agreement shows little, and RPBE has no dispersion, so it binds large fragments too weakly. A star marks what is adsorbed. Each fragment is alone in its cell on a clean face, where a film that grows is crowded and rough. Energies are electronic, with no zero-point energy unless they say so. The slab is Ni48Si96, with its lowest 72 atoms held, in a cell of 1.54 nm² by 32.5 Å, with a dipole correction. Its k-mesh is 2×2 shifted for structures and 2×2 shifted for energies, which are extrapolated from a Gaussian smearing of 0.2 eV. Each energy had a search for lower electronic states. rev-vdW-DF2's also tested for a magnet, and the other methods have spin only where it found one. Wavenumbers are with the slab held still, so by the reduced mass the stretch of a bond to one of its atoms is too low, by up to about half where that atom is much the lighter. Reactants and products are each at their lowest found, and apart, from runs that aren't among those timed here. For a metal complex that any cycle doses, a whole silane, H2, O2, O3 and N2O, that is only among the forms in which it lands from the gas. Free molecules and solids were relaxed in rev-vdW-DF2 too, in cells and meshes of their own, and each method has one cutoff for them and the slab. Atoms count as bonded within 1.22 times the sum of their covalent radii plus 0.1 Å, and hollows of different stacking aren't told apart.", "search": "The learned potential PET-MAD began 64 scans, and refined the lowest, which it also tried at 24 other places. Another learned potential climbed from 32 copies of the lowest tops. DFT tried 2 of the lowest paths, and a lower one may exist. Moves between sites and conformers are taken to be faster than the step. One calculator jumped between all these structures, which is the likely cause of any warning on its trajectory's energy.", "known_errors": ["Against 15 barriers of small molecules on Ru, Rh, Ir and NiAl, derived from measurements (three are those of functionals that match molecular beams, one of them RPBE), the mean absolute error was 0.41 eV (46% of the mean size) in rev-vdW-DF2, 0.50 (55%) in r²SCAN+rVV10, 0.35 (39%) in optB88-vdW and 0.16 (18%) in RPBE. On average rev-vdW-DF2 put the 7 from the gas 0.56 eV (77%) too low, the 5 splittings on the surface 0.29 eV (31%) too low and the 3 recombinations 0.28 eV (22%) too high. In rev-vdW-DF2, 29 differences between them of over 0.2 eV (0.87 on average) were 58% off, and 86% had the right sign. So rev-vdW-DF2 missed our pass mark (0.2 eV and 25%, with differences under 50% off and 85% right in sign). RPBE met it. Trends between faces are barely tested. No measured case had a halogen, a precursor or a large ligand, or was on Mo or a silicide.", "In all 26 whole reactions that were checked against tabulated enthalpies (of metal halides, carbonyls and RuO₄), all four methods put the way from the gaseous precursor to the film too far uphill, by a mean 1.6 to 1.9 eV a molecule (47% to 57% of the mean size). Their spread doesn't show this error, and how it's shared among the steps is unknown.", "A random 162 steps were searched again on PET-MAD alone, about three times as hard and from another seed. In rev-vdW-DF2 its top was over 0.1 eV lower (about 14% of a typical barrier) in 24, and that much higher in 11. Only 10 of the lower ones were converged saddles that lead to the products, and those were at most 0.5 eV lower.", "As a test of the program alone, VASP made r²SCAN+rVV10 single points on the same structures for 1099 steps of smaller fragments without spin. Its barriers differed from our DFT code's by a mean 0.004 eV (0.6% of their mean size), and by at most 0.03."], "outcome": "The top is a saddle that was converged on DFT's forces, with a negative curvature along its mode. DFT relaxations from its two sides gave the structures before and after it. Those could stop at 0.05 eV/Å, so either may be a shelf and no true minimum.", "top_above_the_reactants_eV": {"rev-vdW-DF2": 0.68, "r²SCAN+rVV10": 0.48, "optB88-vdW": 0.61, "RPBE": 0.76, "range": "0.28 eV, 44% of their mean size (0.20 eV without RPBE)"}, "top_above_the_free_molecule_eV": {"rev-vdW-DF2": -0.82, "r²SCAN+rVV10": -1.24, "optB88-vdW": -1.08, "RPBE": 0.81, "range": "2.05 eV, 208% of their mean size (0.42 eV without RPBE)", "signs": "differ, but only by RPBE's"}, "reaction_energy_eV": {"rev-vdW-DF2": -3.48, "r²SCAN+rVV10": -3.6, "optB88-vdW": -3.34, "RPBE": -3.08, "range": "0.52 eV, 15% of their mean size (0.26 eV without RPBE)", "signs": "agree"}, "rates": {"about": "By transition-state theory, at kT/h over the highest in free energy of the top and the two sides, with no tunnelling, diffusion or count of equivalent paths. Where two fragments meet, a constant is per site, and is to be multiplied by both coverages. The adsorbate's atoms vibrate harmonically on a rigid slab, with imaginary modes and those under 50 cm⁻¹ raised to that, which understates the entropy of what is loosely bound.", "°C": [200, 300, 400], "forward": {"rev-vdW-DF2_zero_point_change_to_the_top_eV": -0.05, "rev-vdW-DF2_prefactor_over_the_top_at_300_°C_per_s": "6.9e+12", "log10_rate_constant_per_s": {"rev-vdW-DF2": [6.1, 7.3, 8.2], "r²SCAN+rVV10": [8.3, 9.1, 9.7], "optB88-vdW": [6.8, 7.9, 8.7], "RPBE": [5.3, 6.6, 7.6], "range": [3.0, 2.5, 2.1], "range_without_RPBE": [2.2, 1.8, 1.5]}}, "backward": {"rev-vdW-DF2_zero_point_change_to_the_top_eV": -0.04, "rev-vdW-DF2_prefactor_over_the_top_at_300_°C_per_s": "1.7e+13", "log10_rate_constant_per_s": {"rev-vdW-DF2": [-30.6, -23.0, -17.5], "r²SCAN+rVV10": [-29.7, -22.2, -16.9], "optB88-vdW": [-28.4, -21.1, -16.0], "RPBE": [-27.2, -20.1, -15.1], "range": [3.4, 2.9, 2.4], "range_without_RPBE": [2.2, 1.9, 1.5]}}, "from_the_gas": {"about": "Of an ideal gas that is trapped at every collision, and then either leaves or takes this step, on 15 sites a nm².", "collisions_per_site_and_s_at_10_Pa": [5000.0, 4500.0, 4200.0], "log10_chance_per_collision": {"rev-vdW-DF2": [0.0, 0.0, -0.2], "r²SCAN+rVV10": [0.0, 0.0, 0.0], "optB88-vdW": [0.0, 0.0, 0.0], "RPBE": [-14.8, -13.1, -11.9], "range": [14.8, 13.1, 11.9], "range_without_RPBE": [0.0, 0.0, 0.2]}}}, "in_rev-vdW-DF2": {"apart": {"Ni(dmap)2*": "O to 1 Si", "Ni(dmap)*": "Ni to 3 Ni and 4 Si; O to 1 Si", "dmap*": "O to 1 Si; N to 1 Si"}, "along_the_path": {"before": {"eV_against_the_top_on_the_structures_mesh": -0.35, "parting_Ni1–N31_Å": 1.96, "bonded": "O to 1 Si"}, "top": {"eV_against_the_top_on_the_structures_mesh": 0.0, "parting_Ni1–N31_Å": 2.08, "bonded": "O to 1 Si"}, "after": {"eV_against_the_top_on_the_structures_mesh": -3.46, "parting_Ni1–N31_Å": 5.91, "bonded": "Ni to 3 Ni and 4 Si; O to 1 Si (×2)"}}, "at_the_top": {"bonds_to_the_slab_Å": {"O27–Si(s)": [1.77]}, "own_bonds_Å": {"C2–C6": 1.53, "Ni1–O8": 1.83, "C6–O8": 1.41, "C6–C9": 1.53, "Ni1–N12": 2.16, "C9–N12": 1.49, "N12–C13": 1.48, "N12–C17": 1.48, "C21–C25": 1.52, "Ni1–O27": 2.02, "C25–O27": 1.47, "C25–C28": 1.52, "Ni1–N31": 2.08, "C28–N31": 1.48, "N31–C32": 1.48, "N31–C36": 1.48}, "bader_charge_e": -0.33, "bader_charges_e": {"Ni1": 0.82, "C2": 0.01, "C6": 0.56, "O8": -1.01, "C9": 0.29, "N12": -0.92, "C13": 0.31, "C17": 0.29, "C21": 0.03, "C25": 0.42, "O27": -1.27, "C28": 0.29, "N31": -0.91, "C32": 0.28, "C36": 0.3}, "work_function_eV": {"clean": 4.74, "with_it": 3.36}, "moment_of_the_cell_μB": 0.35, "largest_move_of_a_slab_atom_Å": 0.12, "wavenumbers_cm-1": "50i 30 44 55 61 77 83 104 123 130 153 159 163 176 189 194 213 234 242 257 272 281 289 300 306 334 338 363 383 410 425 440 446 456 478 511 537 657 665 779 783 826 839 890 897 899 929 974 978 994 998 1026 1047 1059 1070 1076 1077 1101 1102 1149 1152 1160 1170 1221 1230 1257 1268 1279 1324 1327 1338 1341 1346 1352 1362 1373 1381 1400 1406 1413 1416 1420 1422 1427 1431 1434 1439 1443 1446 1452 1453 1456 1462 2778 2855 2871 2883 2887 2887 2889 2894 2930 2933 2950 2985 2995 2998 3001 3007 3008 3017 3020 3044 3048 3057 3067 3067", "structure_Å": "Ni1 0.00 0.00 2.78; C2 2.87 2.34 3.53; H3 3.06 1.92 2.53; H4 2.60 3.39 3.38; H5 3.81 2.30 4.11; C6 1.72 1.63 4.24; H7 1.51 2.22 5.16; O8 0.55 1.61 3.45; C9 1.99 0.20 4.74; H10 3.00 0.09 5.18; H11 1.25 -0.02 5.52; N12 1.80 -0.81 3.66; C13 1.51 -2.13 4.25; H14 0.65 -2.05 4.93; H15 1.28 -2.84 3.45; H16 2.38 -2.50 4.82; C17 3.05 -0.97 2.89; H18 3.87 -1.28 3.57; H19 3.34 -0.03 2.41; H20 2.92 -1.73 2.12; C21 -1.83 -3.01 3.63; H22 -2.78 -3.38 4.06; H23 -1.19 -2.68 4.44; H24 -1.35 -3.86 3.12; C25 -2.15 -1.93 2.62; H26 -2.85 -2.37 1.88; O27 -0.96 -1.52 1.87; C28 -2.82 -0.65 3.11; H29 -3.32 -0.20 2.23; H30 -3.60 -0.87 3.86; N31 -1.86 0.36 3.63; C32 -2.37 1.73 3.40; H33 -2.61 1.86 2.34; H34 -3.29 1.90 3.99; H35 -1.59 2.44 3.69; C36 -1.66 0.20 5.08; H37 -2.62 0.34 5.62; H38 -0.94 0.95 5.42; H39 -1.28 -0.80 5.32; Si(s) -1.08 -1.56 0.10"}}, "notes": ["Ni(dmap)2* is taken as it lands from the gas, with no full bond from its Ni to the slab. A form with one may be much lower, and may be the one in which it lands on another face.", "Whatever has over nine atoms other than H is in a wider cell than the rest. Each energy is taken against its own cell's clean slab."], "run_times": ["a search for a fragment's poses with the learned potential PET-MAD (183 atoms): 2,179 s on 16 vCPUs (Intel Xeon).", "a search for a step's saddles with the learned potential PET-MAD (183 atoms): 10,044 s on 16 vCPUs (AMD EPYC).", "rev-vdW-DF2 search for a saddle and its ends in our DFT code, with the learned potential PET-MAD choosing the steps, 2 runs (183 atoms): 578 to 10,304 s each on 16 vCPUs (AMD EPYC, Intel Xeon).", "rev-vdW-DF2 relaxation of a slab in our DFT code (144 atoms): 56 s on 16 vCPUs (AMD EPYC).", "rev-vdW-DF2 single point on a slab in our DFT code, with a search for lower electronic states, 3 runs (144 to 183 atoms): 79 to 1,077 s each on 16 vCPUs (AMD EPYC).", "r²SCAN+rVV10 single point on a slab in our DFT code, with a search for lower electronic states, 2 runs (144 to 183 atoms): 226 to 1,807 s each on 16 vCPUs (AMD EPYC).", "optB88-vdW single point on a slab in our DFT code, with a search for lower electronic states, 2 runs (144 to 183 atoms): 64 to 763 s each on 16 vCPUs (AMD EPYC).", "RPBE single point on a slab in our DFT code, with a search for lower electronic states, 2 runs (144 to 183 atoms): 70 to 1,856 s each on 16 vCPUs (AMD EPYC, Intel Xeon).", "searches for saddles and their ends with a learned potential, and not DFT (183 atoms): 30 s on one shared H100.", "rev-vdW-DF2 force constants of an adsorbate by finite differences in our DFT code, 7 runs (183 atoms): 2,745 to 9,686 s each on 16 vCPUs (AMD EPYC, Intel Xeon)."]}